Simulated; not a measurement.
{"formula": "InGeTe2", "space_group": "R-3m", "property": "surface energy and work function", "of": {"face": "(1 0 -1 1)", "terminations": ["In, with Te at 0.90 Å beneath it as cut", "Te, with Ge at 0.93 Å beneath it as cut"]}, "method": {"name": "r²SCAN+rVV10 on a slab", "program": "dft", "known_error": "In our r²SCAN tests, work functions were 0.2 eV too low on average and up to 0.7 (37 faces of 16 crystals), and five elements' mean surface energies within 21% of measurement; compounds' are untested."}, "notes": ["The surface stress is rough: in our test on one face of a metal, it went from 0.8 to 1.9 N/m with the mesh and the thickness.", "The cut breaks 9.8 In–Te (3.08 Å) and 6.6 Ge–Te (2.98 Å) bonds per nm², for the two new faces together.", "The slab's two sides differ, so its energy and stress are their means, and any pair of numbers is in the order of the terminations.", "The slab is bare and stoichiometric. A learned potential (PET-OMat) chose its cut and starting positions, from which r²SCAN+rVV10 relaxed it, with its middle held. A reconstruction may have been missed, and no other thickness was tried.", "The values leave out spin–orbit coupling."], "structure": {"cell": {"a": 4.283, "c": 21.024}, "sites": [["In", "3a", 0, 0, 0], ["Ge", "3b", 0, 0, 0.5], ["Te", "6c", 0, 0, 0.2459]], "relaxed_in": "r²SCAN+rVV10", "starting_structure": "a calculated one from the Materials Project", "slab": {"atoms": 16, "thickness_A": 14.6, "surface_cell": {"a": 4.28, "b": 7.43, "gamma": 106.7}}}, "values": {"mean_surface_energy_J_per_m2": 0.43, "work_function_eV": [4.23, 4.92], "mean_tensile_surface_stress_averaged_over_directions_N_per_m": 0.5, "outer_atoms_move_out_from_slab_middle_A": [{"In": 0.1}, {"Te": -0.11}]}, "ground_state": {"method": "r²SCAN+rVV10", "program": "dft", "energy_above_hull_meV_per_atom": 91, "magnetic_order": "none"}, "notes_on_the_results": {"notes": ["Another cut of this face gives 0.41 J/m².", "Another cut of this face gives 0.43 J/m²."]}, "run_times": {"this_property": ["The learned potential PET-OMat, first guess at the structure, which DFT may not use (4 atoms): 8 s on 4 vCPUs (AMD EPYC).", "The learned potential PET-OMat, screening and relaxations of candidate slabs, 3 runs (at most 112 atoms): from 28 s (1 face) to 3.0 min (13 faces) on 16 vCPUs (AMD EPYC), summing to 4.1 min.", "r²SCAN+rVV10 relaxation in a fixed cell (20 atoms, 45 k-points, cell with vacuum, 5 steps): 3.4 min on 4 vCPUs (Intel Xeon Platinum 8488C).", "r²SCAN+rVV10 relaxation in a fixed cell, 3 runs (16 atoms, 45 k-points, cell with vacuum): from 15 s (5 steps) to 55 s (6 steps) on 16 vCPUs, summing to 2.0 min.", "r²SCAN+rVV10 single point (20 atoms, 91 k-points, cell with vacuum): 3 s on one H100 GPU.", "r²SCAN+rVV10 single point, 4 runs: from 14 s to 35 s (both of those: 16 atoms, 104 k-points, cell with vacuum) on 16 vCPUs (AMD EPYC), summing to 85 s.", "r²SCAN+rVV10 single point (4 atoms, 1,872 k-points): 43 s on 4 vCPUs (Intel Xeon).", "r²SCAN+rVV10 single point, 3 runs: from 52 s (8 atoms, 936 k-points) to 2.6 min (32 atoms, 52 k-points, cell with vacuum) on 4 vCPUs, summing to 4.4 min.", "r²SCAN+rVV10 single point, 2 runs: 37 s (8 atoms, 1,008 k-points) and 46 s (32 atoms, 56 k-points, cell with vacuum) on 16 vCPUs (AMD EPYC).", "r²SCAN+rVV10 single point with band energies (16 atoms, 104 k-points, bands at 26 k-points, cell with vacuum): 18 s on 16 vCPUs (AMD EPYC).", "r²SCAN+rVV10 relaxation in a fixed cell, 2 runs (32 atoms, cell with vacuum): 36 s (25 k-points, 5 steps) and 61 s (27 k-points, 6 steps) on 16 vCPUs (AMD EPYC).", "Together these used 3.5 vCPU-hours and 3 s of an H100.", "These runs were for 6 cuts of its faces together."]}}